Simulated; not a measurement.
{"formula": "Pt3Cu4Au2", "space_group": "C2/m", "property": "Bader charges", "method": {"name": "r²SCAN, with Bader's analysis of the density", "program": "our DFT code", "known_error": "In our tests on over 100 crystals, our DFT code's and VASP's mean charges of an element differed by 0.01 e in the median, and by about 0.3 e at most, in perchlorates, where our DFT code's match a calculation with all the electrons."}, "notes": ["Sites are numbered by element in the order of the structure's list, and are given only where an element's atoms differ by 0.05 e or more.", "A Bader charge is not an oxidation state: in a salt it's usually smaller, and in an alloy it also counts how the atoms share the space.", "Our own script averages the atoms' charges, and gives any maximum of the density on a bond between two like atoms of a non-metal or metalloid to those atoms.", "Electrons between the atoms, as in an electride, count as an atom's unless the density has a maximum there.", "The values leave out spin–orbit coupling."], "structure": {"cell": {"a": 8.306, "b": 3.929, "c": 8.079, "beta": 104.46}, "sites": [["Pt", "2a", 0, 0, 0], ["Pt", "4i", 0.3368, 0, 0.4373], ["Cu", "4i", 0.0054, 0, 0.3385], ["Cu", "4i", 0.3351, 0, 0.1106], ["Au", "4i", 0.3308, 0, 0.7837]], "relaxed_in": "r²SCAN", "starting_structure": "a calculated one from the Alexandria database"}, "values": {"mean_charges_e": {"Pt": -0.36, "Cu": 0.39, "Au": -0.24}, "charges_of_unlike_sites_e": {"Pt1": -0.44, "Pt2": -0.33}, "mean_basin_volumes_Å3": {"Pt": 17.2, "Cu": 10.5, "Au": 17.0}}, "ground_state": {"method": "r²SCAN", "program": "our DFT code", "energy_above_hull_meV_per_atom": 44, "magnetic_order": "none"}, "run_times": {"this_property": ["Our DFT code, r²SCAN single point with Bader charges (9 atoms, 768 k-points): 20 s on 16 vCPUs (AMD EPYC)."]}}